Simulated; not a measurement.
{"material": "amorphous SiO₂/largely crystalline HfO₂ with an oxide layer of 75% Eu and 25% Ga", "family": "dipole layers between amorphous silica and largely crystalline hafnia", "design": {"dopant": "Ga", "codopant": "Eu", "share": 75}, "added_cations_1e14_per_cm2": {"Eu": 5.44, "Ga": 1.81}, "method": "Learned potentials made this structure. NEP89 quenched the two films, and PET-MAD relaxed them, and then, with every mass set to 25 u, melted the middle of the stack at 5000 K, held it at 3200 K for 4.5 ps, cooled it to 1400 K in 9 ps and then to 100 K, and relaxed it. r²SCAN in VASP at 420 eV (PAW, Γ point, dipole correction) then relaxed it for up to 12 steps, towards 0.12 eV/Å. Atoms tagged 0 stayed where the potentials put them, and those tagged 2 moved as one body. A threshold shift is the vacuum step of a blank, which is the same stack with a layer of HfO₂, less this stack's. The learned potential is poor for open 4f shells, so it melted Y in place of Eu, and only the DFT relaxation tells the two apart. There Eu is trivalent, with its 4f electrons held in the core, so their levels are left out of the gap. Our DFT code has no PAW file of Eu, Gd or Yb with 4f in the core, so VASP calculated these cells. The undoped ones are our DFT code's.", "check_against_measurements": "This method missed its check: for six elements, differences between mean shifts were 0.32 V off, where 0.25 was allowed and predicting no change gives 0.44. That supports a large change's direction, and not its size. The other quantities are unchecked. No measured shift was compared for Eu. No measured shift was compared for Ga.", "limits": "There is no silicon channel, gate metal or fixed charge, and the layer was put at the interface by hand. The potentials have no explicit long-range electrostatics. PET-MAD's energies favour large dipoles more than r²SCAN's do, so it probably exaggerates differences between layers. The slab's free faces can set its gap. The melt's height is fixed by an assumed volume for each oxide, which the added thickness mostly repeats.", "note": "This is one small glass. Its step scatters from glass to glass by 0.6 to 1.2 V, depending on the layer, so only the mean of many is a prediction. A state's shares are of its weight inside VASP's PAW spheres, and another division would give other shares.", "zero_of_the_shifts": "The blank only adds HfO₂ to HfO₂, which should shift nothing, yet its vacuum step lies 0.26 ± 0.05 V from that of the stack with no layer, for an unknown cause. So the zero of these shifts is unsure by about that much, and those from the blank were mostly more negative than the measured ones.", "threshold_shift_of_all_cells_V": {"mean": -0.338, "standard_error": 0.074, "cells": 128, "mean_from_the_stack_with_no_layer": -0.073}, "r2SCAN": {"vacuum_step_hafnia_less_silica_eV": -1.553, "slab_gap_eV": 3.875, "highest_filled_state_shares": {"O": 0.93, "Si": 0.01, "Hf": 0.0, "Eu": 0.01, "Ga": 0.05}, "lowest_empty_state_shares": {"O": 0.14, "Si": 0.0, "Hf": 0.85, "Eu": 0.01, "Ga": 0.0}, "threshold_shift_V": 0.138, "largest_force_left_eV_per_angstrom": 0.158, "dopants": {"Eu": {"effective_coordination_number": 5.7, "oxygen_bond_angstrom": 2.337, "share_of_its_oxygens_on_Si": 0.47, "share_of_its_oxygens_on_Hf": 0.63}, "Ga": {"effective_coordination_number": 3.89, "oxygen_bond_angstrom": 1.845, "share_of_its_oxygens_on_Si": 0.71, "share_of_its_oxygens_on_Hf": 0.14}}, "Si_O_Si_bridges": 40, "oxygens_on_one_Si": 16, "O_O_bonds": 0}, "structure_from_the_learned_potentials": {"cell_angstrom": [10.5, 10.5, 29.0], "elements": "O O O O O Si Si O Si Si Si O Si Si O O O Si O Si Si O O Si Si Si O O O O O Si O O O O O O O O Si O O O Si O O O O O O O O Si O O O Si Si O Si Si Si O Si O Si O O O O O Hf O O O Hf O Hf O O O O O O O Hf O O O Hf Hf O O O O Hf O O O O O O Hf Hf O Hf O Hf O O Hf O O Hf Hf O O Hf O Hf O Hf O Hf O Hf O O Hf O Hf O O Hf O O O O O O O Hf Hf Eu O O O O Eu Ga O O Ga O O Eu Eu O O O Eu O Eu", "tags": "10101100000011110010110100110001001100111010000101011100101101001011011021122222121211221221222121211111111222211122211221121112221212122121121111111111111111111111", "positions_angstrom": [[0.325, 6.496, 10.601], [6.463, 9.793, 5.232], [9.776, 5.118, 12.634], [7.145, 3.904, 5.612], [7.168, 4.623, 12.358], [9.207, 0.756, 8.96], [5.062, 9.721, 6.07], [4.737, 3.018, 6.156], [2.286, 0.317, 6.149], [1.471, 7.931, 7.418], [6.609, 5.971, 8.505], [3.157, 4.156, 7.886], [0.757, 4.84, 16.557], [9.51, 5.914, 11.254], [1.518, 8.081, 9.032], [10.056, 3.704, 16.646], [5.326, 6.929, 8.13], [5.747, 4.28, 6.347], [1.418, 7.476, 13.928], [3.699, 2.698, 7.345], [1.764, 7.055, 10.245], [5.235, 3.761, 10.617], [3.79, 0.089, 5.513], [0.246, 7.596, 15.025], [8.681, 3.822, 6.18], [6.807, 9.943, 8.499], [2.479, 7.747, 11.493], [5.287, 0.46, 13.917], [4.597, 8.189, 5.96], [6.177, 4.528, 7.898], [0.676, 4.201, 8.524], [4.288, 2.54, 10.134], [8.748, 3.639, 7.8], [8.982, 10.395, 5.292], [8.519, 7.164, 11.416], [6.628, 5.857, 10.095], [1.889, 9.407, 6.861], [8.011, 6.479, 7.784], [9.677, 2.172, 9.768], [7.577, 0.882, 8.784], [2.198, 4.307, 9.16], [4.516, 2.015, 8.564], [8.789, 3.373, 14.484], [9.978, 0.842, 7.509], [9.97, 1.032, 5.893], [5.452, 10.163, 7.609], [8.366, 7.775, 5.47], [2.694, 3.074, 10.178], [2.732, 6.909, 7.166], [2.268, 9.841, 13.08], [0.962, 0.732, 5.285], [4.346, 2.77, 13.523], [4.43, 1.432, 11.382], [2.516, 8.281, 13.015], [9.45, 2.54, 5.533], [2.49, 1.681, 7.023], [4.968, 5.934, 12.219], [7.912, 9.303, 5.81], [5.078, 6.747, 13.619], [6.732, 9.069, 9.828], [9.066, 6.73, 6.524], [5.995, 5.021, 11.328], [4.341, 6.862, 6.821], [4.889, 5.607, 5.916], [5.41, 1.705, 12.813], [9.337, 5.275, 5.842], [9.722, 3.668, 9.062], [0.442, 8.921, 15.947], [0.046, 7.358, 6.854], [2.578, 5.709, 9.838], [9.131, 4.58, 10.28], [7.828, 9.237, 7.444], [9.53, 9.476, 22.228], [5.574, 2.112, 19.727], [2.698, 0.641, 18.813], [0.142, 0.726, 21.949], [6.861, 7.725, 23.319], [5.71, 2.476, 23.759], [4.27, 2.474, 22.239], [2.902, 9.467, 23.701], [4.348, 5.902, 20.162], [0.458, 5.976, 23.764], [9.536, 9.969, 9.851], [5.71, 5.979, 23.759], [6.687, 10.129, 19.369], [9.502, 2.026, 20.042], [6.862, 4.226, 23.324], [2.9, 5.97, 23.712], [1.818, 4.118, 15.544], [0.143, 4.224, 21.952], [9.527, 2.476, 22.231], [0.151, 7.783, 19.542], [2.865, 0.724, 21.754], [5.39, 4.224, 21.943], [2.901, 2.466, 23.718], [7.878, 0.933, 17.427], [9.528, 5.976, 22.227], [7.578, 3.331, 18.48], [0.458, 2.473, 23.768], [9.132, 8.336, 18.165], [4.928, 4.547, 17.422], [6.507, 8.299, 17.072], [1.725, 6.459, 20.07], [6.103, 0.449, 15.741], [0.992, 4.646, 19.926], [7.706, 9.812, 15.313], [9.308, 10.103, 16.686], [5.392, 7.722, 21.933], [4.273, 5.972, 22.238], [2.868, 7.712, 21.753], [8.149, 2.48, 23.696], [7.262, 8.229, 18.814], [7.385, 5.191, 16.11], [4.026, 7.271, 17.581], [1.61, 7.721, 23.338], [1.608, 4.221, 23.344], [8.118, 4.226, 21.74], [1.705, 8.51, 18.54], [5.65, 6.397, 16.87], [8.118, 0.73, 21.739], [6.859, 0.726, 23.322], [1.328, 5.022, 18.013], [0.832, 0.921, 19.76], [8.149, 9.476, 23.689], [4.667, 0.391, 19.085], [1.502, 2.742, 19.94], [7.68, 1.506, 19.399], [2.865, 4.214, 21.76], [0.459, 9.474, 23.766], [4.275, 9.472, 22.23], [4.627, 0.13, 17.072], [1.61, 0.722, 23.34], [6.658, 6.339, 18.741], [0.146, 7.726, 21.944], [7.93, 3.354, 16.474], [5.71, 9.476, 23.752], [8.15, 5.98, 23.691], [10.182, 9.588, 20.236], [8.12, 7.724, 21.737], [6.188, 2.422, 15.82], [9.809, 5.898, 20.078], [5.388, 0.726, 21.937], [0.339, 2.507, 14.982], [3.342, 7.486, 19.411], [2.495, 1.382, 12.996], [9.82, 0.938, 15.393], [6.904, 1.98, 12.421], [0.188, 6.217, 15.908], [2.13, 1.443, 15.244], [4.103, 3.716, 15.529], [8.294, 8.945, 10.814], [0.26, 0.456, 17.867], [3.985, 7.927, 13.64], [7.856, 8.77, 13.798], [6.593, 7.333, 13.895], [9.248, 7.624, 14.384], [8.814, 2.936, 12.268], [8.204, 5.618, 14.07], [4.835, 5.769, 14.932], [0.511, 2.328, 13.026], [4.247, 9.216, 20.063], [2.151, 10.238, 16.872], [8.141, 9.781, 12.405], [5.83, 4.424, 19.45]]}, "structure_after_r2SCAN": {"cell_angstrom": [10.5, 10.5, 29.0], "elements": "O O O O O Si Si O Si Si Si O Si Si O O O Si O Si Si O O Si Si Si O O O O O Si O O O O O O O O Si O O O Si O O O O O O O O Si O O O Si Si O Si Si Si O Si O Si O O O O O Hf O O O Hf O Hf O O O O O O O Hf O O O Hf Hf O O O O Hf O O O O O O Hf Hf O Hf O Hf O O Hf O O Hf Hf O O Hf O Hf O Hf O Hf O Hf O O Hf O Hf O O Hf O O O O O O O Hf Hf Eu O O O O Eu Ga O O Ga O O Eu Eu O O O Eu O Eu", "tags": "10101100000011110010110100110001001100111010000101011100101101001011011021122222121211221221222121211111111222211122211221121112221212122121121111111111111111111111", "positions_angstrom": [[0.299, 6.401, 10.554], [6.463, 9.793, 5.232], [9.639, 5.137, 12.622], [7.145, 3.904, 5.612], [6.967, 4.676, 12.363], [9.221, 0.756, 8.954], [5.062, 9.721, 6.07], [4.737, 3.018, 6.156], [2.286, 0.317, 6.149], [1.471, 7.931, 7.418], [6.609, 5.971, 8.505], [3.157, 4.156, 7.886], [0.319, 4.996, 16.411], [9.457, 5.913, 11.225], [1.473, 8.086, 9.025], [9.67, 3.824, 16.531], [5.326, 6.929, 8.13], [5.747, 4.28, 6.347], [1.233, 7.55, 13.95], [3.699, 2.698, 7.345], [1.7, 7.069, 10.244], [5.118, 3.803, 10.578], [3.79, 0.089, 5.513], [-0.038, 7.736, 14.93], [8.681, 3.822, 6.18], [6.807, 9.943, 8.499], [2.255, 7.869, 11.504], [5.053, 0.488, 13.878], [4.597, 8.189, 5.96], [6.177, 4.528, 7.898], [0.676, 4.201, 8.524], [4.227, 2.543, 10.11], [8.748, 3.639, 7.8], [8.982, 10.395, 5.292], [8.504, 7.192, 11.361], [6.608, 5.861, 10.088], [1.889, 9.407, 6.861], [8.011, 6.479, 7.784], [9.68, 2.176, 9.75], [7.586, 0.876, 8.801], [2.192, 4.341, 9.155], [4.516, 2.015, 8.564], [8.528, 3.308, 14.401], [9.978, 0.842, 7.509], [9.97, 1.032, 5.893], [5.452, 10.163, 7.609], [8.366, 7.775, 5.47], [2.627, 3.081, 10.164], [2.732, 6.909, 7.166], [1.964, 9.956, 13.187], [0.962, 0.732, 5.285], [4.157, 2.842, 13.321], [4.304, 1.386, 11.293], [2.282, 8.409, 13.028], [9.45, 2.54, 5.533], [2.49, 1.681, 7.023], [4.798, 6.069, 12.055], [7.912, 9.303, 5.81], [4.869, 6.904, 13.447], [6.715, 9.04, 9.8], [9.066, 6.73, 6.524], [5.85, 5.08, 11.284], [4.341, 6.862, 6.821], [4.889, 5.607, 5.916], [5.21, 1.698, 12.757], [9.337, 5.275, 5.842], [9.721, 3.675, 9.055], [0.156, 8.975, 15.939], [0.046, 7.358, 6.854], [2.575, 5.748, 9.84], [9.069, 4.585, 10.242], [7.828, 9.237, 7.444], [8.9, 9.754, 21.973], [5.117, 2.367, 19.492], [2.225, 1.008, 18.615], [-0.488, 1.004, 21.694], [6.231, 8.003, 23.064], [5.08, 2.753, 23.503], [3.64, 2.752, 21.984], [2.272, 9.745, 23.446], [3.809, 6.195, 19.933], [-0.172, 6.254, 23.509], [9.586, 9.958, 9.809], [5.08, 6.257, 23.503], [6.159, 10.376, 19.106], [8.962, 2.309, 19.864], [6.232, 4.504, 23.069], [2.27, 6.248, 23.457], [1.382, 4.348, 15.363], [-0.487, 4.502, 21.697], [8.897, 2.754, 21.976], [-0.404, 8.064, 19.352], [2.235, 1.002, 21.498], [4.76, 4.502, 21.688], [2.271, 2.744, 23.462], [7.546, 1.082, 17.205], [8.898, 6.254, 21.972], [7.134, 3.508, 18.263], [-0.172, 2.751, 23.513], [8.647, 8.603, 17.868], [4.473, 4.806, 17.245], [5.948, 8.702, 16.704], [1.166, 6.72, 19.84], [5.802, 0.468, 15.73], [0.448, 4.909, 19.731], [7.537, 10.09, 15.108], [9.048, 10.28, 16.505], [4.762, 8.0, 21.678], [3.643, 6.25, 21.983], [2.238, 7.99, 21.498], [7.519, 2.757, 23.441], [6.75, 8.564, 18.434], [6.962, 5.282, 15.94], [3.504, 7.52, 17.357], [0.98, 7.999, 23.083], [0.978, 4.499, 23.089], [7.488, 4.504, 21.484], [1.174, 8.869, 18.504], [5.082, 6.602, 16.642], [7.488, 1.008, 21.484], [6.229, 1.004, 23.067], [0.914, 5.253, 17.842], [0.373, 1.174, 19.599], [7.519, 9.754, 23.434], [4.152, 0.676, 18.898], [0.946, 3.008, 19.742], [7.202, 1.718, 19.172], [2.235, 4.491, 21.505], [-0.171, 9.751, 23.51], [3.645, 9.75, 21.975], [4.166, 0.39, 16.927], [0.98, 1.0, 23.085], [6.156, 6.696, 18.429], [-0.484, 8.004, 21.689], [7.521, 3.47, 16.294], [5.08, 9.754, 23.497], [7.52, 6.257, 23.436], [9.51, 9.858, 20.001], [7.49, 8.001, 21.482], [5.813, 2.474, 15.719], [9.249, 6.17, 19.837], [4.758, 1.004, 21.682], [0.055, 2.735, 14.804], [2.777, 7.763, 19.182], [2.246, 1.521, 12.759], [10.101, 0.924, 15.297], [6.69, 1.959, 12.344], [-0.349, 6.312, 15.708], [2.067, 1.894, 15.038], [3.715, 3.707, 15.354], [8.304, 8.955, 10.748], [-0.205, 0.723, 17.776], [3.801, 8.103, 13.52], [7.615, 8.991, 13.63], [6.376, 7.51, 13.725], [9.037, 7.874, 14.171], [8.584, 2.937, 12.125], [8.032, 5.797, 14.021], [4.522, 5.918, 14.719], [0.27, 2.477, 12.873], [3.685, 9.489, 19.835], [1.722, 10.653, 16.548], [8.097, 9.945, 12.242], [5.447, 4.72, 19.302]]}, "run_times": ["melt and quench of 2 cells with the learned potential PET-MAD, 64 runs (164 atoms): 2,820 to 4,438 s each on 4 vCPUs (AMD EPYC, Intel Xeon).", "r²SCAN relaxation in VASP, 128 runs (164 atoms): 998 to 4,667 s each on 16 vCPUs (AMD EPYC, Intel Xeon).", "HSE06 single point in VASP, 4 runs (164 atoms): 1,735 to 1,908 s each on 16 vCPUs (AMD EPYC, Intel Xeon)."]}